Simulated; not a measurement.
{"formula": "Ba3AgAs4", "space_group": "Immm", "property": "relaxed structure and formation energy", "method": {"name": "r²SCAN+rVV10", "program": "dft"}, "notes": ["A learned potential took the relaxation's first steps, and DFT finished it. No distortion of lower symmetry was looked for, except any that an order of spins or orbitals brings, so the crystal may be unstable against one.", "The hull is built from a list of measured and predicted phases of these elements, in the same method. Most of those were relaxed by a learned potential and then loosely by DFT, which in a few left the potential's cell as it was.", "In our tests the cohesive energies of 22 transition metals missed by 0.4 eV per atom on average, and a compound carries its elements' errors in proportion.", "The states at the Fermi level are averaged over about 0.1 eV.", "A label such as Ba1 counts that element's sites, in the structure's order.", "The formation energy is relative to bcc Ba, fcc Ag and grey As.", "Our list of phases has no other structure of this formula, so none was compared."], "structure": {"cell": {"a": 4.995, "b": 5.986, "c": 16.822}, "sites": [["Ba", "2a", 0, 0, 0], ["Ba", "4j", 0.5, 0, 0.3083], ["Ag", "2c", 0.5, 0.5, 0], ["As", "8l", 0, 0.2957, 0.38]], "relaxed_in": "r²SCAN+rVV10", "before_relaxation": {"source": "a calculated one from the Alexandria database", "space_group": "Immm", "cell": {"a": 5.071, "b": 6.044, "c": 17.042}, "sites": [["Ba", "2a", 0, 0, 0], ["Ba", "4j", 0.5, 0, 0.3089], ["Ag", "2c", 0.5, 0.5, 0], ["As", "8l", 0, 0.2939, 0.3796]]}}, "values": {"formation_energy_eV_per_atom": -0.967, "energy_above_hull_meV_per_atom": 105, "cohesive_energy_eV_per_atom": 3.73, "band_gap_eV": 0.0, "states_at_fermi_level_per_eV_per_atom": 0.2, "unenhanced_sommerfeld_coefficient_mJ_per_K2_per_mol_of_atoms": 0.47, "density_g_per_cm3": 5.41, "volume_Å3_per_atom": 31.44, "magnetic_order": "none", "dimensions_of_bonding": 3, "is_polar": false, "nearest_neighbours_Å": {"As–As": 2.45, "Ag–As": 2.69, "Ba–As": 3.29}, "neighbours": {"Ba1": "8 As at 3.44 Å", "Ba2": "6 As (4 at 3.29 and 2 at 3.40 Å)", "Ag": "4 As at 2.69 Å [AgAs₄ square, angles 82 to 98°]", "As": "1 As at 2.45 Å, 1 Ag at 2.69 Å (As–As–Ag 131°) and 5 Ba (2 at 3.29, 1 at 3.40 and 2 at 3.44 Å)"}, "shortest_distances_of_other_pairs_Å": {"Ba–Ag": 3.9}, "lowest_mixture_of_other_formulas": [{"formula": "Ba3As4", "space_group": "Fdd2", "share_of_atoms": 0.438, "formation_energy_eV_per_atom": -1.213, "structure_is_by_analogy": true}, {"formula": "BaAgAs", "space_group": "P6_3/mmc", "share_of_atoms": 0.375, "formation_energy_eV_per_atom": -0.948, "structure_is_from": "the Materials Project"}, {"formula": "BaAs2", "space_group": "Pc", "share_of_atoms": 0.188, "formation_energy_eV_per_atom": -0.992, "structure_is_from": "the Materials Project"}], "energy_above_that_mixture_meV_per_atom": 105}, "notes_on_the_results": {"notes": ["Through its 8 As, Ba1 shares faces with 2 Ba, edges with 8 Ba and 4 Ag, and corners with 8 Ba. Through its 6 As, Ba2 shares edges with 10 Ba and 2 Ag, and corners with 4 Ba (Ba–As–Ba 163°) and 2 Ag. Through its 4 As, Ag shares edges with 8 Ba, and corners with 4 Ba.", "No moments survive from a start with parallel spins."], "on_the_method": {"known_error": "On compounds with a large volume per atom in our tests, it missed measured formation enthalpies by 0.06 eV per atom and volumes by 1.7% on average. Its competing phases and elements may have used any of our builds. Put on one zero, their energies agreed within 0.13 meV per atom in nine of ten, but about one magnetic run in fifty ended in another state."}}, "run_times": {"relaxation_and_ground_state": ["The learned potential PET-MAD, first guess at the structure, which DFT may not use (8 atoms): 15 s on 4 vCPUs (AMD EPYC).", "r²SCAN+rVV10 single point, 3 runs (8 atoms): from 11 s (144 k-points, light settings) to 22 s (144 k-points, spin-polarised, light settings) on 4 vCPUs (Intel Xeon), summing to 48 s.", "r²SCAN+rVV10 single point (8 atoms, 392 k-points): 11 s on 16 vCPUs (Intel Xeon).", "r²SCAN+rVV10 relaxation (8 atoms, 200 k-points, 5 steps): 9 s on 16 vCPUs (AMD EPYC).", "r²SCAN+rVV10 single point with band energies (8 atoms, 200 k-points, bands at 157 k-points): 8 s on 16 vCPUs (AMD EPYC).", "Together these used 12 vCPU-minutes."]}}